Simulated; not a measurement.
{"formula": "AgSe2", "space_group": "Pnnm", "property": "electron–phonon coupling and superconductivity", "method": {"name": "Harmonic phonons and their coupling to the electrons by linear response in r²SCAN, without spin–orbit coupling, and then the isotropic Eliashberg equations, with an assumed μ* of 0.13, the conventional value (arXiv:cond-mat/9604124), which we take at the phonons' root mean square energy", "program": "dft", "known_error": "In our tests on 39 superconductors it gave 0.3 to 5.5 times the measured transition temperature, and typically 1.3 times, on 20 its λ was typically 1.5 times the value inferred from experiment, and a few metals that hardly superconduct, or don't, got transitions of up to 12 K."}, "notes": ["The mesh of phonons stands for a supercell 12 Å wide. The electrons' smearing of 0.4 eV, with which the phonons were calculated, can hide a weak charge-density wave. For the sums over the Fermi surface, the phonons and their coupling were interpolated onto a much denser mesh.", "Our own script gets the gap at 0 K, which is Δ and not 2Δ, from the isotropic transition by Mitrović's fit, the coherence length from that gap, and the penetration depth from λ and the plasma energy, as means over directions for a crystal without defects."], "structure": {"cell": {"a": 5.275, "b": 6.584, "c": 4.063}, "sites": [["Ag", "2a", 0, 0, 0], ["Se", "4g", 0.1737, 0.3933, 0]], "relaxed_in": "r²SCAN", "starting_structure": "a calculated one from the Alexandria database"}, "values": {"electron_phonon_coupling_lambda": 0.55, "lambda_by_the_element_that_moves": {"Ag": 0.21, "Se": 0.35}, "three_lowest_branches_share_of_lambda_percent": 32, "most_strongly_coupled_share_of_the_zone_that_gives_half_of_lambda_percent": 41, "superconducting_temperature_K": 1.1, "superconducting_temperature_at_other_mu_star_K": {"0.10": 1.7, "0.16": 0.63}, "superconducting_temperature_anisotropic_K": 1.2, "superconducting_temperature_by_mcmillans_formula_K": 1.2, "superconducting_temperature_by_allen_and_dynes_formula_K": 1.2, "superconducting_gap_meV": 0.16, "gap_spread_percent": 66, "london_penetration_depth_nm": 54, "coherence_length_nm": 540, "sommerfeld_coefficient_with_phonon_enhancement_mJ_per_K2_per_mol_of_formula_units": 4.9, "states_of_both_spins_at_fermi_level_per_eV_per_atom": 0.45, "plasma_energy_eV": 4.6, "root_mean_square_fermi_speed_1e6_m_per_s": 0.65, "coupling_weighted_logarithmic_mean_phonon_energy_meV": 8.8, "coupling_weighted_root_mean_square_phonon_energy_meV": 12, "lambda_times_mean_square_phonon_energy_meV2": 73, "phonon_energy_below_which_half_of_lambda_lies_meV": 8.4, "highest_phonon_energy_meV": 36}, "ground_state": {"method": "r²SCAN", "program": "dft", "energy_above_hull_meV_per_atom": 0, "magnetic_order": "none"}, "notes_on_the_results": {"notes": ["The anisotropic transition temperature is from equations that let the gap vary over the Fermi surface, and follow the density of states away from the Fermi level. At a quarter of that temperature, the middle 90% of the states at the Fermi level have gaps of 0.13 to 0.25 meV, a spread of 66% of their mean.", "With an eighth of the points on the mesh for the Fermi surface, λ comes out within 1%, and the transition within 0.1 K. The full mesh's density of states is within 3% of the converged one. The phonons' own mesh wasn't refined. At q = (0, 0, 0.5), q = (0, 0.5, 0), q = (0, 0.5, 0.5), q = (0.5, 0, 0.5), q = (0.5, 0.5, 0) and q = (0.5, 0.5, 0.5) in the reciprocal axes of the cell that is given, where a distortion would double the primitive cell, the phonons are merely interpolated, so an instability there could be missed."]}, "run_times": {"this_property": ["r²SCAN single point, 2 runs (6 atoms): 7 s (72 k-points) and 20 s (630 k-points) on 4 vCPUs (Intel Xeon).", "r²SCAN relaxation (6 atoms, 280 k-points, 2 steps): 8 s on 4 vCPUs (AMD EPYC).", "r²SCAN DFPT electron–phonon coupling with its ground state, Boltzmann resistivity and Eliashberg equations (6 atoms, 324 k-points, 12-point q-mesh, 6,144-point fine k- and q-mesh): 18 min on 60 vCPUs (Intel Xeon).", "Together these used 18 vCPU-hours."]}}